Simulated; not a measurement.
{"formula": "KCu(SO4)2", "space_group": "P-1", "property": "relaxed structure and formation energy", "method": {"name": "r²SCAN", "program": "dft", "known_error": "On oxides and halides in our tests, it missed measured formation enthalpies by 0.07 eV per atom and volumes by 1% on average. Its competing phases and elements may have used any of our builds. Put on one zero, their energies agreed within 0.13 meV per atom in nine of ten, but about one magnetic run in fifty ended in another state."}, "notes": ["The hull is built from a list of measured and predicted phases of these elements, in the same method. Most of those were relaxed by a learned potential and then loosely by DFT, which in a few left the potential's cell as it was.", "In our tests the cohesive energies of 22 transition metals missed by 0.4 eV per atom on average, and a compound carries its elements' errors in proportion.", "A label such as O1 counts that element's sites, in the structure's order.", "The formation energy is relative to bcc K, fcc Cu, orthorhombic S₈ and O₂ molecules.", "Our list of phases has no other structure of this formula, so none was compared.", "In our tests on oxides and fluorides of Cu or Ag that is beyond divalent, the gap in r²SCAN was typically 45 to 65% narrower than HSE06's, which may itself be too wide."], "structure": {"cell": {"a": 4.354, "b": 4.973, "c": 8.186, "alpha": 78.26, "beta": 85.47, "gamma": 68.83}, "sites": [["K", "1a", 0, 0, 0], ["Cu", "1b", 0, 0, 0.5], ["S", "2i", 0.3992, 0.3545, 0.2877], ["O", "2i", 0.2019, 0.272, 0.436], ["O", "2i", 0.2492, 0.866, 0.6933], ["O", "2i", 0.2921, 0.3297, 0.13], ["O", "2i", 0.3863, 0.6465, 0.2973]], "relaxed_in": "r²SCAN", "before_relaxation": {"source": "a calculated one from the Alexandria database", "space_group": "P-1", "cell": {"a": 4.319, "b": 5.269, "c": 8.6, "alpha": 75.55, "beta": 84.91, "gamma": 69.19}, "sites": [["K", "1a", 0, 0, 0], ["Cu", "1b", 0, 0, 0.5], ["S", "2i", 0.4057, 0.3286, 0.2764], ["O", "2i", 0.1783, 0.2835, 0.4185], ["O", "2i", 0.2527, 0.9023, 0.6872], ["O", "2i", 0.3056, 0.2903, 0.1287], ["O", "2i", 0.4181, 0.6043, 0.2674]]}}, "values": {"formation_energy_eV_per_atom": -1.404, "energy_above_hull_meV_per_atom": 35, "cohesive_energy_eV_per_atom": 4.19, "band_gap_eV": 1.04, "gap_is_direct": false, "least_direct_gap_eV": 1.1, "density_g_per_cm3": 3.02, "volume_Å3_per_atom": 13.48, "magnetic_order": "none", "dimensions_of_bonding": 3, "is_polar": false, "nearest_neighbours_Å": {"S–O": 1.45, "Cu–O": 1.84, "K–O": 2.77}, "neighbours": {"K": "10 O at 2.77 to 3.14 Å", "Cu": "4 O (2 at 1.84 and 2 at 1.86 Å) [CuO₄ square]", "S": "4 O (2 at 1.45, 1 at 1.51 and 1 at 1.53 Å)", "O1": "1 S at 1.51 Å and 1 Cu at 1.84 Å (S–O–Cu 136°)", "O2": "1 S at 1.53 Å, 1 Cu at 1.86 Å (S–O–Cu 126°) and 1 K at 2.77 Å", "O3": "1 S at 1.45 Å and 3 K (1 at 2.81, 1 at 3.09 and 1 at 3.14 Å)", "O4": "1 S at 1.45 Å and 1 K at 2.93 Å"}, "lowest_mixture_of_other_formulas": [{"formula": "CuSO4", "space_group": "Pnma", "share_of_atoms": 0.5, "formation_energy_eV_per_atom": -1.219, "structure_is_from": "the Materials Project"}, {"formula": "K2S2O7", "space_group": "C2/c", "share_of_atoms": 0.458, "formation_energy_eV_per_atom": -1.808, "structure_is_from": "the Materials Project"}, {"formula": "O2", "space_group": "C2/m", "share_of_atoms": 0.042, "formation_energy_eV_per_atom": -0.028, "structure_is_from": "the Materials Project"}], "energy_above_that_mixture_meV_per_atom": 35}, "notes_on_the_results": {"notes": ["DFT reaches this structure both by itself and after a learned potential has taken the relaxation's first steps. No distortion of lower symmetry was looked for, except any that an order of spins or orbitals brings, so the crystal may be unstable against one.", "Through its 4 O, Cu shares corners with 4 S. Through its 4 O, S shares corners with 2 Cu. That count leaves out K.", "No lower state came from starting with parallel or opposed spins.", "The band gap is indirect, from the zone-boundary point k = (0.5, 0.5, 0.5) to Γ. The least direct gap lies at the zone-boundary point k = (0, 0.5, 0.5). Here k is in the reciprocal axes of the conventional cell."]}, "run_times": {"relaxation_and_ground_state": ["The learned potential PET-MAD, first guess at the structure, which DFT may not use (12 atoms): 11 s on 4 vCPUs (AMD EPYC).", "r²SCAN single point, 4 runs (12 atoms): from 6 s (40 k-points, light settings) to 17 s (75 k-points, spin-polarised) on 4 vCPUs (AMD EPYC), summing to 54 s.", "r²SCAN single point, 2 runs: 9 s (24 atoms, 24 k-points, spin-polarised, light settings) and 16 s (12 atoms, 252 k-points) on 16 vCPUs.", "r²SCAN relaxation, 3 runs (12 atoms): from 4 s (40 k-points, 3 steps) to 15 s (126 k-points, 8 steps) on 16 vCPUs (Intel Xeon), summing to 26 s.", "r²SCAN single point with band energies (12 atoms, 72 k-points, bands at 228 k-points): 16 s on 16 vCPUs (Intel Xeon).", "r²SCAN single point with band energies, 2 runs (12 atoms, 72 k-points): 6 s (bands at 15 k-points) and 33 s (bands at 67 k-points) on 4 vCPUs (AMD EPYC).", "Together these used 25 vCPU-minutes."]}}